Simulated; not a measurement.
{"formula": "TaNi2Te2Se", "space_group": "P2_1/m", "property": "relaxed structure and formation energy", "method": {"name": "r²SCAN+rVV10", "program": "dft", "known_error": "On layered crystals in our tests, it missed measured formation enthalpies by 0.08 eV per atom and volumes by 1.9% on average. Its competing phases and elements may have used any of our builds. Put on one zero, their energies agreed within 0.13 meV per atom in nine of ten, but about one magnetic run in fifty ended in another state."}, "notes": ["A learned potential took the relaxation's first steps, and DFT finished it. No distortion of lower symmetry was looked for, except any that an order of spins or orbitals brings, so the crystal may be unstable against one.", "The values with spin–orbit coupling rest on a further run, with no atom moved. All the others leave it out.", "The hull is built from a list of measured and predicted phases of these elements, in the same method. Most of those were relaxed by a learned potential and then loosely by DFT, which in a few left the potential's cell as it was.", "In our tests the cohesive energies of 22 transition metals missed by 0.4 eV per atom on average, and a compound carries its elements' errors in proportion.", "The states at the Fermi level are averaged over about 0.1 eV.", "A label such as Ni1 counts that element's sites, in the structure's order.", "Our list of phases has no other structure of this formula, so none was compared."], "values": {"formation_energy_eV_per_atom": -0.468, "energy_above_hull_meV_per_atom": 6, "cohesive_energy_eV_per_atom": 4.78, "band_gap_eV": 0.0, "states_at_fermi_level_per_eV_per_atom": 0.35, "unenhanced_sommerfeld_coefficient_mJ_per_K2_per_mol_of_atoms": 0.83, "density_g_per_cm3": 7.91, "volume_Å3_per_atom": 22.14, "magnetic_order": "none", "formation_energy_with_spin_orbit_eV_per_atom": -0.463, "band_gap_with_spin_orbit_eV": 0.0, "states_at_fermi_level_with_spin_orbit_per_eV_per_atom": 0.36, "dimensions_of_bonding": 2, "is_polar": false, "nearest_neighbours_Å": {"Ni–Se": 2.38, "Ni–Te": 2.51, "Ta–Se": 2.58}, "neighbours": {"Ni1": "1 Se at 2.41 Å, 2 Ni at 2.46 Å, 3 Te (2 at 2.51 and 1 at 2.72 Å) and 3 Ta (1 at 2.62 and 2 at 2.68 Å)", "Ni2": "1 Se at 2.38 Å, 3 Te (2 at 2.51 and 1 at 2.56 Å), 2 Ni at 2.66 Å and 2 Ta at 2.80 Å [NiSeTe₃ tetrahedron, angles 92 to 120°]", "Ta": "2 Se at 2.58 Å, 5 Ni (1 at 2.62, 2 at 2.68 and 2 at 2.80 Å) and 3 Te (1 at 2.72 and 2 at 2.91 Å) [1 more Te at 3.63 Å]", "Te1": "3 Ni (2 at 2.51 and 1 at 2.56 Å) and 1 Ta at 2.72 Å", "Te2": "3 Ni (2 at 2.51 and 1 at 2.72 Å) and 2 Ta at 2.91 Å", "Se": "2 Ni at 2.38 and 2.41 Å and 2 Ta at 2.58 Å"}, "shortest_distances_of_other_pairs_Å": {"Ta–Ta": 3.65}, "lowest_mixture_of_other_formulas": [{"formula": "TaNi2TeSe", "space_group": "Pnma", "share_of_atoms": 0.343, "formation_energy_eV_per_atom": -0.506, "structure_is_from": "the Materials Project"}, {"formula": "Ta2Ni3Te5", "space_group": "Pnma", "share_of_atoms": 0.294, "formation_energy_eV_per_atom": -0.415, "structure_is_from": "the Materials Project"}, {"formula": "Ni3Te4", "space_group": "Fd-3m", "share_of_atoms": 0.206, "formation_energy_eV_per_atom": -0.23, "structure_is_by_analogy": true}, {"formula": "Ta2NiSe5", "space_group": "Cmcm", "share_of_atoms": 0.157, "formation_energy_eV_per_atom": -0.833, "structure_is_from": "the Materials Project"}], "energy_above_that_mixture_meV_per_atom": 6}, "structure": {"cell": {"a": 7.51, "b": 3.652, "c": 10.306, "beta": 109.91}, "sites": [["Ni", "2e", 0.0401, 0.25, 0.4349], ["Ni", "2e", 0.5907, 0.25, 0.0924], ["Ta", "2e", 0.2164, 0.25, 0.7019], ["Te", "2e", 0.5943, 0.25, 0.8448], ["Te", "2e", 0.7159, 0.25, 0.4968], ["Se", "2e", 0.9269, 0.25, 0.186]], "relaxed_in": "r²SCAN+rVV10", "before_relaxation": {"source": "a calculated one from the Open Quantum Materials Database", "space_group": "P2_1/m", "cell": {"a": 7.701, "b": 3.68, "c": 10.36, "beta": 109.58}, "sites": [["Ni", "2e", 0.0396, 0.25, 0.4342], ["Ni", "2e", 0.5956, 0.25, 0.0925], ["Ta", "2e", 0.213, 0.25, 0.7014], ["Te", "2e", 0.5843, 0.25, 0.8402], ["Te", "2e", 0.7189, 0.25, 0.4972], ["Se", "2e", 0.9252, 0.25, 0.1839]]}}, "notes_on_the_results": {"notes": ["Through its 3 Te and 1 Se, Ni1 shares edges with 2 Ni and 3 Ta, and corners with 3 Ni (Ni–Te/Se–Ni 93 to 112°) and 2 Ta. Through its 3 Te and 1 Se, Ni2 shares edges with 2 Ni and 2 Ta, and corners with 3 Ni (Ni–Te/Se–Ni 93 to 112°) and 1 Ta. Through its 3 Te and 2 Se, Ta shares edges with 5 Ni and 2 Ta, and corners with 3 Ni.", "The strongest bonds, judged by their lengths, form layers, and the shortest contact between those is Te–Te at 3.74 Å.", "The formation energy is relative to ferromagnetic fcc Ni, bcc Ta, trigonal Te and trigonal Se.", "No lower state came from starting with parallel or opposed spins."]}, "run_times": {"relaxation_and_ground_state": ["The learned potential PET-OMat, first guess at the structure, which DFT may not use (12 atoms): 7 s on 4 vCPUs (Intel Xeon).", "r²SCAN+rVV10 single point (12 atoms, 48 k-points, spin-polarised): 26 s on 4 vCPUs (AMD EPYC).", "r²SCAN+rVV10 single point, 17 runs (light settings): from 7 s (12 atoms, 120 k-points) to 44 s (24 atoms, 75 k-points, spin-polarised) on 16 vCPUs (AMD EPYC), summing to 5.5 min.", "r²SCAN+rVV10 relaxation, 2 runs (12 atoms): 32 s (144 k-points, 8 steps) and 35 s (336 k-points, 5 steps) on 16 vCPUs (AMD EPYC).", "r²SCAN+rVV10 single point with band energies (12 atoms, 168 k-points, bands at 268 k-points): 19 s on 16 vCPUs (AMD EPYC).", "r²SCAN+rVV10 single point with density of states (12 atoms, 70 k-points, 560-point k-mesh for the density of states): 19 s on 16 vCPUs (AMD EPYC).", "r²SCAN+rVV10+SOC single point with density of states (12 atoms, 70 k-points, 560-point k-mesh for the density of states): 55 s on 16 vCPUs (AMD EPYC).", "Together these used 2.2 vCPU-hours."]}}